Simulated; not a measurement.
{"material": "amorphous SiO₂/largely crystalline HfO₂ with an oxide layer of 75% Al and 25% B", "family": "dipole layers between amorphous silica and largely crystalline hafnia", "design": {"dopant": "Al", "codopant": "B", "share": 25}, "added_cations_1e14_per_cm2": {"Al": 5.44, "B": 1.81}, "method": "Learned potentials made this structure. NEP89 quenched the two films, and PET-MAD relaxed them, and then, with every mass set to 25 u, melted the middle of the stack at 5000 K, held it at 3200 K for 4.5 ps, cooled it to 1400 K in 9 ps and then to 100 K, and relaxed it. r²SCAN at 500 eV (PAW, Γ point, dipole correction) then relaxed it for up to 12 steps, towards 0.12 eV/Å. Atoms tagged 0 stayed where the potentials put them, and those tagged 2 moved as one body. The undoped stacks' and crystalline oxides' values were calculated beforehand in the DFT code, with the same PAW files. A threshold shift is the vacuum step of a blank, which is the same stack with a layer of HfO₂, less this stack's.", "check_against_measurements": "This method missed its check: for six elements, differences between mean shifts were 0.32 V off, where 0.25 was allowed and predicting no change gives 0.44. That supports a large change's direction, and not its size. The other quantities are unchecked. Measured with Al alone, in other stacks: +40 mV for each 10¹⁴/cm² (Suarez-Segovia et al., IEEE Electron Device Letters), and +0.12 V for 0.56 nm of its oxide (Zheng et al., IEEE Transactions on Electron Devices, 2022). No measured shift was compared for B.", "limits": "There is no silicon channel, gate metal or fixed charge, and the layer was put at the interface by hand. The potentials have no explicit long-range electrostatics. PET-MAD's energies favour large dipoles more than r²SCAN's do, so it probably exaggerates differences between layers. The slab's free faces can set its gap. The melt's height is fixed by an assumed volume for each oxide, which the added thickness mostly repeats.", "note": "This is one small glass. Its step scatters from glass to glass by 0.6 to 1.2 V, depending on the layer, so only the mean of many is a prediction. A state's shares are as the DFT code divides it among the atoms, and another division would give other shares.", "zero_of_the_shifts": "The blank only adds HfO₂ to HfO₂, which should shift nothing, yet its vacuum step lies 0.26 ± 0.05 V from that of the stack with no layer, for an unknown cause. So the zero of these shifts is unsure by about that much, and those from the blank were mostly more negative than the measured ones.", "threshold_shift_of_all_cells_V": {"mean": 0.13, "standard_error": 0.077, "cells": 128, "mean_from_the_stack_with_no_layer": 0.394}, "r2SCAN": {"vacuum_step_hafnia_less_silica_eV": -1.68, "slab_gap_eV": 4.156, "highest_filled_state_shares": {"Si": 0.02, "O": 0.95, "Hf": 0.0, "B": 0.0, "Al": 0.02}, "lowest_empty_state_shares": {"Si": 0.0, "O": 0.4, "Hf": 0.6, "B": 0.0, "Al": 0.0}, "threshold_shift_V": 0.152, "largest_force_left_eV_per_angstrom": 0.099, "dopants": {"Al": {"effective_coordination_number": 3.97, "oxygen_bond_angstrom": 1.78, "share_of_its_oxygens_on_Si": 0.56, "share_of_its_oxygens_on_Hf": 0.39}, "B": {"effective_coordination_number": 2.85, "oxygen_bond_angstrom": 1.357, "share_of_its_oxygens_on_Si": 0.33, "share_of_its_oxygens_on_Hf": 0.67}}, "Si_O_Si_bridges": 42, "oxygens_on_one_Si": 12, "O_O_bonds": 0}, "structure_from_the_learned_potentials": {"cell_angstrom": [10.5, 10.5, 29.0], "elements": "Si O O O O O O O O O Si O Si O O Si Si Si O O O O Si O O O O O Si O O Si O O O Si Si O O O O O O O O Si O Si O O Si Si Si O Si Si Si Si O O Si O O Si O O O Si O O Si O O O Hf Hf Hf O O Hf Hf O O O O Hf O O O Hf O O Hf O O O Hf O O Hf Hf Hf O Hf O O O O Hf O Hf O O O Hf Hf O O O O Hf O Hf O Hf O O O O Hf O O O O O O O Hf O O O O Hf Hf B O O Al O O B O O Al O Al Al O Al O O O O Al", "tags": "10111111100010110000100100100100111111000100100010111111100011001100011121121111111122221112121212122121122122222111212221212212122211211121122211111111111111111111", "positions_angstrom": [[8.004, 2.696, 13.695], [1.604, 3.578, 8.876], [9.172, 1.349, 10.07], [0.596, 5.716, 10.217], [8.354, 4.192, 14.148], [7.964, 9.65, 10.058], [7.315, 9.762, 12.771], [5.753, 4.479, 10.583], [5.398, 9.53, 10.865], [5.848, 6.997, 9.239], [1.526, 3.075, 7.343], [8.261, 9.441, 5.612], [9.914, 2.022, 11.349], [1.726, 1.472, 7.278], [9.705, 7.481, 11.785], [9.96, 6.839, 10.334], [8.939, 3.014, 6.258], [4.393, 4.19, 7.285], [9.164, 0.213, 7.735], [5.529, 4.785, 6.227], [3.232, 0.414, 10.779], [5.599, 0.946, 6.441], [9.341, 0.075, 6.117], [10.486, 8.79, 13.915], [7.541, 5.536, 7.796], [2.897, 3.779, 6.68], [6.762, 2.88, 12.608], [0.413, 10.182, 5.856], [8.28, 0.438, 9.055], [3.343, 5.742, 13.666], [4.138, 5.215, 8.518], [7.196, 8.347, 6.244], [2.194, 4.223, 11.476], [6.957, 7.626, 11.5], [0.939, 9.672, 10.842], [1.407, 9.388, 14.346], [1.419, 8.816, 9.558], [5.894, 5.414, 13.035], [1.435, 9.415, 8.095], [3.192, 10.084, 6.207], [8.231, 4.339, 5.555], [0.934, 1.52, 11.706], [5.116, 2.912, 7.981], [6.744, 0.899, 8.77], [8.513, 6.472, 9.798], [7.1, 5.345, 6.237], [7.702, 2.66, 7.282], [7.386, 6.855, 8.74], [3.0, 8.503, 9.875], [7.171, 6.848, 5.556], [1.06, 4.198, 10.311], [4.936, 5.747, 9.838], [1.862, 0.224, 11.64], [9.135, 1.986, 12.75], [4.085, 9.744, 9.97], [9.805, 7.4, 13.375], [6.977, 9.221, 11.281], [1.708, 10.411, 6.839], [7.702, 8.119, 7.774], [9.097, 1.572, 5.466], [5.724, 4.01, 12.165], [4.284, 3.445, 12.667], [4.488, 10.1, 8.436], [6.295, 1.896, 7.579], [0.156, 7.871, 9.332], [2.162, 10.168, 13.161], [5.653, 8.899, 6.262], [4.717, 10.113, 6.827], [10.487, 3.394, 6.769], [10.198, 3.512, 10.82], [2.913, 4.249, 12.914], [4.241, 6.449, 11.108], [4.719, 5.942, 23.534], [1.221, 5.946, 19.896], [5.334, 5.839, 17.693], [6.158, 9.445, 22.007], [2.161, 3.825, 16.198], [6.362, 2.333, 19.874], [9.108, 7.81, 17.887], [7.895, 0.765, 19.344], [2.458, 7.648, 19.426], [6.51, 0.897, 17.633], [8.867, 2.493, 19.313], [6.434, 5.97, 19.798], [2.277, 5.944, 23.482], [0.907, 2.444, 22.002], [9.97, 9.444, 23.533], [5.043, 0.695, 21.716], [3.948, 3.931, 17.134], [5.149, 2.497, 18.22], [8.981, 9.525, 19.788], [10.292, 7.694, 21.719], [5.205, 9.606, 17.935], [5.044, 7.693, 21.72], [9.005, 5.732, 19.273], [10.293, 4.195, 21.717], [10.29, 9.397, 18.297], [2.277, 2.444, 23.475], [2.399, 8.071, 14.833], [8.823, 4.193, 23.11], [6.16, 2.444, 22.012], [7.83, 4.156, 19.472], [9.97, 5.944, 23.533], [7.685, 7.68, 19.341], [3.739, 9.206, 19.278], [5.043, 4.193, 21.719], [2.319, 0.692, 21.52], [1.255, 0.41, 17.864], [0.908, 5.945, 22.007], [2.277, 9.448, 23.48], [3.571, 4.192, 23.108], [7.528, 2.447, 23.489], [7.571, 4.19, 21.526], [6.452, 9.512, 19.685], [2.306, 4.176, 19.45], [10.419, 6.039, 17.731], [7.571, 0.699, 21.526], [3.636, 6.012, 18.87], [7.57, 7.694, 21.525], [4.718, 9.443, 23.531], [3.571, 0.692, 23.105], [8.338, 7.233, 14.17], [6.157, 5.943, 22.009], [6.954, 9.528, 15.664], [3.572, 7.692, 23.109], [7.528, 9.447, 23.48], [3.726, 2.697, 19.586], [2.321, 4.196, 21.521], [1.213, 9.488, 19.906], [8.822, 7.693, 23.109], [9.971, 2.442, 23.53], [10.292, 0.693, 21.715], [9.124, 5.521, 16.444], [1.044, 4.156, 17.904], [4.718, 2.441, 23.534], [4.012, 0.827, 17.976], [1.881, 1.886, 16.141], [2.526, 0.781, 19.436], [7.528, 5.945, 23.482], [2.037, 3.759, 14.169], [1.298, 2.389, 19.926], [2.32, 7.694, 21.525], [0.908, 9.444, 22.006], [8.823, 0.693, 23.11], [1.449, 0.709, 16.537], [1.469, 5.734, 16.104], [6.294, 5.692, 15.711], [8.012, 5.561, 15.13], [8.944, 0.242, 17.471], [3.898, 9.085, 16.447], [3.499, 8.011, 15.815], [0.362, 6.249, 13.683], [6.449, 4.134, 17.954], [5.532, 6.983, 12.161], [6.129, 7.683, 17.9], [5.042, 6.164, 14.539], [1.838, 6.308, 14.527], [5.466, 7.752, 13.797], [7.681, 0.513, 16.203], [7.753, 1.751, 14.992], [1.154, 7.793, 17.908], [4.042, 6.752, 15.988], [1.091, 10.189, 15.693], [7.004, 8.69, 14.139]]}, "structure_after_r2SCAN": {"cell_angstrom": [10.5, 10.5, 29.0], "elements": "Si O O O O O O O O O Si O Si O O Si Si Si O O O O Si O O O O O Si O O Si O O O Si Si O O O O O O O O Si O Si O O Si Si Si O Si Si Si Si O O Si O O Si O O O Si O O Si O O O Hf Hf Hf O O Hf Hf O O O O Hf O O O Hf O O Hf O O O Hf O O Hf Hf Hf O Hf O O O O Hf O Hf O O O Hf Hf O O O O Hf O Hf O Hf O O O O Hf O O O O O O O Hf O O O O Hf Hf B O O Al O O B O O Al O Al Al O Al O O O O Al", "tags": "10111111100010110000100100100100111111000100100010111111100011001100011121121111111122221112121212122121122122222111212221212212122211211121122211111111111111111111", "positions_angstrom": [[8.044, 2.69, 13.567], [1.604, 3.578, 8.876], [9.181, 1.391, 10.014], [0.635, 5.759, 10.246], [8.383, 4.19, 14.002], [7.979, 9.666, 10.072], [7.308, 9.754, 12.77], [5.775, 4.469, 10.516], [5.399, 9.495, 10.861], [5.848, 6.997, 9.239], [1.526, 3.075, 7.343], [8.261, 9.441, 5.612], [9.95, 2.054, 11.27], [1.726, 1.472, 7.278], [9.684, 7.53, 11.731], [9.963, 6.85, 10.305], [8.939, 3.014, 6.258], [4.393, 4.19, 7.285], [9.164, 0.213, 7.735], [5.529, 4.785, 6.227], [3.253, 0.412, 10.73], [5.599, 0.946, 6.441], [9.341, 0.075, 6.117], [10.491, 8.796, 13.846], [7.541, 5.536, 7.796], [2.897, 3.779, 6.68], [6.811, 2.852, 12.474], [0.413, 10.182, 5.856], [8.28, 0.438, 9.055], [3.367, 5.668, 13.601], [4.138, 5.215, 8.518], [7.196, 8.347, 6.244], [2.271, 4.215, 11.364], [6.991, 7.622, 11.484], [0.95, 9.662, 10.82], [1.432, 9.37, 14.239], [1.424, 8.796, 9.541], [5.913, 5.384, 12.957], [1.435, 9.415, 8.095], [3.192, 10.084, 6.207], [8.231, 4.339, 5.555], [0.982, 1.565, 11.564], [5.116, 2.912, 7.981], [6.744, 0.899, 8.77], [8.523, 6.451, 9.78], [7.1, 5.345, 6.237], [7.702, 2.66, 7.282], [7.386, 6.855, 8.74], [3.005, 8.481, 9.87], [7.171, 6.848, 5.556], [1.067, 4.227, 10.283], [4.944, 5.738, 9.813], [1.876, 0.246, 11.568], [9.198, 1.964, 12.678], [4.093, 9.722, 9.955], [9.805, 7.411, 13.309], [6.983, 9.219, 11.275], [1.708, 10.411, 6.839], [7.702, 8.119, 7.774], [9.097, 1.572, 5.466], [5.755, 3.983, 12.084], [4.328, 3.399, 12.605], [4.488, 10.1, 8.436], [6.295, 1.896, 7.579], [0.148, 7.872, 9.291], [2.166, 10.213, 13.094], [5.653, 8.899, 6.262], [4.717, 10.113, 6.827], [10.487, 3.394, 6.769], [10.194, 3.569, 10.798], [2.945, 4.195, 12.814], [4.25, 6.429, 11.084], [4.867, 5.906, 23.292], [1.318, 5.903, 19.646], [5.445, 5.814, 17.561], [6.306, 9.409, 21.766], [2.239, 3.764, 16.003], [6.493, 2.31, 19.649], [9.239, 7.778, 17.645], [8.023, 0.735, 19.119], [2.582, 7.621, 19.186], [6.639, 0.918, 17.427], [8.988, 2.462, 19.042], [6.546, 5.938, 19.562], [2.425, 5.908, 23.241], [1.056, 2.408, 21.761], [10.118, 9.408, 23.292], [5.191, 0.659, 21.475], [4.036, 3.902, 16.892], [5.264, 2.475, 17.991], [9.131, 9.489, 19.558], [10.44, 7.658, 21.478], [5.384, 9.578, 17.608], [5.192, 7.657, 21.479], [9.111, 5.72, 19.094], [10.441, 4.159, 21.476], [10.426, 9.369, 18.063], [2.425, 2.408, 23.234], [2.427, 8.048, 14.673], [8.972, 4.156, 22.87], [6.309, 2.408, 21.771], [7.958, 4.119, 19.229], [10.118, 5.907, 23.292], [7.828, 7.655, 19.104], [3.907, 9.068, 18.936], [5.191, 4.156, 21.478], [2.467, 0.655, 21.279], [1.344, 0.453, 17.706], [1.057, 5.908, 21.766], [2.426, 9.411, 23.239], [3.719, 4.155, 22.867], [7.676, 2.41, 23.248], [7.719, 4.153, 21.285], [6.594, 9.503, 19.426], [2.422, 4.144, 19.215], [10.54, 6.001, 17.54], [7.719, 0.663, 21.286], [3.739, 5.936, 18.701], [7.718, 7.657, 21.284], [4.866, 9.407, 23.29], [3.719, 0.656, 22.864], [8.35, 7.23, 14.125], [6.306, 5.906, 21.768], [6.904, 9.517, 15.62], [3.72, 7.656, 22.868], [7.676, 9.411, 23.239], [3.858, 2.687, 19.356], [2.469, 4.159, 21.28], [1.37, 9.441, 19.67], [8.971, 7.657, 22.868], [10.12, 2.406, 23.29], [10.44, 0.657, 21.474], [9.183, 5.421, 16.327], [1.131, 4.064, 17.696], [4.867, 2.405, 23.293], [4.163, 0.777, 17.798], [2.108, 1.806, 15.944], [2.67, 0.76, 19.215], [7.676, 5.909, 23.241], [1.998, 3.679, 13.992], [1.436, 2.348, 19.703], [2.469, 7.657, 21.284], [1.056, 9.408, 21.764], [8.972, 0.657, 22.869], [1.573, 0.688, 16.379], [1.53, 5.687, 15.947], [6.35, 5.667, 15.585], [8.064, 5.528, 15.027], [9.046, 0.185, 17.232], [4.007, 9.131, 16.146], [3.565, 8.018, 15.622], [0.362, 6.253, 13.584], [6.556, 4.101, 17.74], [5.558, 6.968, 12.099], [6.277, 7.643, 17.681], [5.062, 6.114, 14.457], [1.859, 6.298, 14.389], [5.468, 7.717, 13.73], [7.756, 0.501, 16.031], [7.762, 1.744, 14.847], [1.278, 7.765, 17.668], [4.077, 6.76, 15.874], [1.127, 10.15, 15.599], [6.988, 8.648, 14.094]]}, "run_times": ["melt and quench of 2 cells with the learned potential PET-MAD, 64 runs (164 atoms): 2,180 to 7,327 s each on 4 vCPUs (AMD EPYC, Intel Xeon).", "r²SCAN relaxation, 128 runs (164 atoms): 112 to 1,046 s each on 16 vCPUs (AMD EPYC, Intel Xeon).", "HSE06 single point, 4 runs (164 atoms): 366 to 703 s each on 16 vCPUs (AMD EPYC)."]}